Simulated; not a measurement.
{"formula": "NaAgMoO4", "space_group": "Pnma", "property": "Bader charges", "method": {"name": "r²SCAN, with Bader's analysis of the density", "program": "our DFT code", "known_error": "In our tests on over 100 crystals, our DFT code's and VASP's mean charges of an element differed by 0.01 e in the median, and by about 0.3 e at most, in perchlorates, where our DFT code's match a calculation with all the electrons."}, "notes": ["A Bader charge is not an oxidation state: in a salt it's usually smaller, and in an alloy it also counts how the atoms share the space.", "Our own script averages the atoms' charges, and gives any maximum of the density on a bond between two like atoms of a non-metal or metalloid to those atoms.", "The remaining notes are on the crystal's structure and ground state.", "r²SCAN puts Cu's and Ag's filled d levels too high, so such a compound's gap is typically 0.8 to 1.5 eV too narrow, and can close."], "values": {"mean_charges_e": {"Na": 0.9, "Ag": 0.7, "Mo": 2.67, "O": -1.07}, "mean_basin_volumes_Å3": {"Na": 8.3, "Ag": 19.4, "Mo": 10.7, "O": 15.9}}, "structure": {"cell": {"a": 10.315, "b": 7.08, "c": 5.582}, "sites": [["Na", "4a", 0, 0, 0], ["Ag", "4c", 0.1355, 0.25, 0.4987], ["Mo", "4c", 0.3165, 0.25, 0.0143], ["O", "4c", 0.1458, 0.25, 0.0706], ["O", "4c", 0.3561, 0.25, 0.7057], ["O", "8d", 0.1163, 0.5471, 0.6515]], "relaxed_in": "r²SCAN", "starting_structure": "a calculated one from the Open Quantum Materials Database"}, "ground_state": {"method": "r²SCAN", "program": "our DFT code", "energy_above_hull_meV_per_atom": 3, "magnetic_order": "none"}, "run_times": {"this_property": ["Our DFT code, r²SCAN single point with Bader charges (28 atoms, 96 k-points): 19 s on 16 vCPUs (AMD EPYC)."]}}